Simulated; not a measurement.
{"title": "Be in place of Ga, by its depth in H-covered GaN(000-1)", "sort": "surface segregation", "process": "epitaxy on GaN from the vapour, or its doping, pretreatment or contamination", "equation": "Be (deep) + Ga (shallow) → Be (shallow) + Ga (deep)", "surface": "H-covered GaN(000-1): the face that ends in N. Three top atoms in four bear H.", "series": [{"series": "surface segregation, as the dopant changes (its sublattice: cation sites; crystal: GaN; face: (000-1); cover: H; with one top atom in four uncovered)", "what_changes": "the dopant", "here": "Be"}, {"series": "surface segregation, as the face changes (dopant: Be; its sublattice: cation sites; crystal: GaN; cover: H)", "what_changes": "the face", "here": "(000-1), with one top atom in four uncovered"}], "method": {"slab": "The slab has 10 atomic layers, and was built at the bulk's r²SCAN+rVV10 lattice constants. Its lowest two layers are held, as is the underside's ending of H on three dangling bonds in four and NH₃ on the fourth. The top's reconstruction and cover were chosen, and weren't tested against others. The dopant was relaxed from the lattice's sites. No other form, such as an interstitial, was searched for. For this record DFT relaxed all but the 45 held atoms of the slab's 150 (BeGa₅₉N₆₃H₂₇), in a periodic cell of 11.01 by 11.01 Å at 120° (1.05 nm²) that is 27.5 Å high.", "dft": "Plane-wave PAW DFT in our DFT code, with a cutoff of 510 eV (around which the plane waves fade out), a 2×2 mesh of k-points shifted from Γ by 0.5 and 0.5 of a step, Gaussian smearing of 0.02 eV and a dipole correction. Structures were converged on r²SCAN+rVV10's own forces, to 0.03 eV/Å unless a doubt says otherwise, by our optimiser, in which a learned potential only chooses the next point. Each energy is then a single point with a search for lower electronic states, magnetic ones included. The values in HSE06-D3(BJ), rev-vdW-DF2 and RPBE are such single points on r²SCAN+rVV10's structures, and not those methods' own minima or saddles. RPBE has no dispersion term, so can put a state that dispersion binds, as it does a large adsorbed molecule, far too high.", "search": "Each slab was relaxed by DFT from the built lattice, with no search for rebuilt forms, so a lower form may exist."}, "known_errors": ["This sort of step missed our check against measurements. Against 6 measured segregation enthalpies on Si(001) and Ge(001), r²SCAN+rVV10 was off by 0.29 eV on average (53% of their mean size), and too low in 4. On the same structures the error was 0.30 eV (53%) in HSE06-D3(BJ), 0.26 eV (47%) in rev-vdW-DF2, 0.28 eV (51%) in RPBE. Of 9 differences over 0.3 eV between those cases, r²SCAN+rVV10 had the right sign in 8, and was off by 0.39 eV (72%) on average. The references are all one laboratory's, from growth that may not have reached equilibrium, and no compound was checked.", "On our structures, mostly of non-metals, VASP's single points repeated 133 of r²SCAN+rVV10's barriers to 0.008 eV on average (1% of their mean size), and 159 reaction energies to 0.012 eV (1%). A finer k-mesh moved such values by under 0.01 eV on average (under 1%), and by 0.17 eV at most.", "Segregation energies can depend more on the k-mesh than that average, where the dopant gives a carrier. A dopant can also give its carrier to the surface's own states, and its energy then needn't have levelled off by the deep reference's layer.", "Energies are electronic ones, extrapolated to no smearing, with no zero-point, thermal or entropy terms and no spin–orbit coupling. They hold for this slab and coverage, and the slab's size wasn't varied for this case."], "doubts": ["This thin slab has an unscreened field from the crystal's polarisation, which a thick film lacks. It shifts a charged dopant's energy with depth, so these values aren't a thick film's.", "Some of these results are doubtful; see the notes after them."], "values": [{"quantity": "segregation energy to the second atomic layer", "definition": "The neutral slab's energy with the Be atom there, less that with it in the sixth atomic layer, so it's negative where the shallower site is favoured. There is one Be atom to 105 Å² of the face, so neither state is the dilute bulk's. Where a layer has several such sites, the lowest counts. A state whose carrier was spread out was also relaxed from the structure and moments of one in which it's trapped.", "eV": {"r²SCAN+rVV10": -0.93, "HSE06-D3(BJ)": -1.46, "rev-vdW-DF2": -0.63, "RPBE": -0.63}, "agreement": "The slab's 3 methods with dispersion agree on the sign, and span 0.83 eV, or 89% of r²SCAN+rVV10's value. RPBE, without dispersion, has the same sign as r²SCAN+rVV10."}, {"quantity": "segregation energy to the fourth atomic layer", "definition": "As for the value before, at this site.", "eV": {"r²SCAN+rVV10": -0.19, "HSE06-D3(BJ)": -0.62, "rev-vdW-DF2": 0.0, "RPBE": 0.0}, "agreement": "The slab's 3 methods with dispersion span 0.62 eV, or 326% of r²SCAN+rVV10's value."}], "notes": ["HSE06-D3(BJ)'s values are less sure, since the program warned of the state “Be in the sixth atomic layer” (excitonic instability).", "In HSE06-D3(BJ) the total moment of the state “Be in the sixth atomic layer” doesn't fit the number of electrons, since levels are partly filled over the k-points. A state with a gap may lie lower in that method."], "states": {"about": "All of these are r²SCAN+rVV10's, unless a key names another method. An atom's number is its place in the cell, and a bonded neighbour is any atom within about 1.3 times the sum of the covalent radii, which at a saddle can be a mere contact. Atoms' moments are Hirshfeld's. A slab's gap and edges are those of the whole thin slab at its k-points, surface states and underside included, so they aren't the material's own. Those points omit Γ, so they can overstate even the slab's gap, and serve only to compare states. The dipole is the whole cell's, and is positive where its positive end is on top.", "each": [{"state": "Be in the second atomic layer", "formula": "BeGa₅₉N₆₃H₂₇", "forms_relaxed_by_dft": 2, "bonded_neighbours_Å": {"Be15": "N27 1.76, N1 1.77, N5 1.79, N3 1.79"}, "bader_charges_e": {"Be15": 1.73}, "moments_muB": {"cell": 1.0, "N1": 0.73}, "gap_eV": {"r²SCAN+rVV10": 1.0, "HSE06-D3(BJ)": 1.88}, "band_edges_from_the_vacuum_eV": {"r²SCAN+rVV10": {"highest_filled": -4.18, "lowest_empty": -3.18}, "HSE06-D3(BJ)": {"highest_filled": -4.59, "lowest_empty": -2.71}}, "dipole_e_Å": 0.32, "positions_Å": "N1 1.75 0.14 18.95; N3 -0.77 1.60 19.13; N5 1.75 3.06 19.13; Be15 0.90 1.62 18.50; N27 0.92 1.59 16.74"}, {"state": "Be in the fourth atomic layer", "formula": "BeGa₅₉N₆₃H₂₇", "forms_relaxed_by_dft": 2, "bonded_neighbours_Å": {"Be37": "N49 1.79, N35 1.83, N27 1.83, N25 1.83"}, "bader_charges_e": {"Be37": 1.74}, "moments_muB": {"cell": 1.0, "N1": 0.65}, "gap_eV": {"r²SCAN+rVV10": 0.29, "HSE06-D3(BJ)": 1.02}, "band_edges_from_the_vacuum_eV": {"r²SCAN+rVV10": {"highest_filled": -3.87, "lowest_empty": -3.58}, "HSE06-D3(BJ)": {"highest_filled": -4.19, "lowest_empty": -3.17}}, "dipole_e_Å": 0.5, "positions_Å": "N25 3.56 0.00 16.61; N27 0.97 1.49 16.61; N35 0.97 -1.49 16.61; Be37 1.83 0.00 15.99; N49 1.83 0.00 14.20"}, {"state": "Be in the sixth atomic layer", "formula": "BeGa₅₉N₆₃H₂₇", "forms_relaxed_by_dft": 3, "bonded_neighbours_Å": {"Be66": "N78 1.81, N52 1.82, N53 1.82, N56 1.84"}, "bader_charges_e": {"Be66": 1.73}, "gap_eV": {"r²SCAN+rVV10": 0.0, "HSE06-D3(BJ)": 0.0}, "dipole_e_Å": 0.18, "positions_Å": "N52 4.53 1.69 14.04; N53 1.95 3.18 14.03; N56 4.53 4.67 14.04; Be66 3.66 3.16 13.42; N78 3.67 3.18 11.61"}]}, "notes_on_the_results": {"doubts": ["In the deep reference the dopant's carrier is spread out, while with the dopant in some shallower sites it's trapped on one other atom. Those values include that trapping, which a hybrid tends to favour."]}, "run_times": ["r²SCAN+rVV10 relaxation in our DFT code, with the learned potential PET-MAD choosing the steps, 7 runs (150 atoms): 392 to 3,227 s each on 16 vCPUs (AMD EPYC, Intel Xeon).", "r²SCAN+rVV10 single point in our DFT code, with a search for lower electronic states, 7 runs (150 atoms): 246 to 695 s each on 16 vCPUs (AMD EPYC, Intel Xeon, Intel Xeon 6975P-C).", "rev-vdW-DF2 single point in our DFT code, with a search for lower electronic states, 3 runs (150 atoms): 245 to 379 s each on 16 vCPUs (AMD EPYC, Intel Xeon).", "RPBE single point in our DFT code, with a search for lower electronic states, 3 runs (150 atoms): 191 to 321 s each on 16 vCPUs (Intel Xeon).", "HSE06-D3(BJ) single point in our DFT code, with a search for lower electronic states, 3 runs (150 atoms): 26 to 33 s each on one H100."]}